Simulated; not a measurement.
{"formula": "Ni3(BO3)2", "space_group": "Pnnm", "property": "the electronic and static permittivities, Born charges and optical vibrations at Γ", "method": {"name": "the dielectric response, starting from the crystal as relaxed in HSE06+D3", "program": "our DFT code", "run_in": "HSE06+D3", "as_run": ["Our DFT code calculated the response to a field and the vibrations at Γ by perturbation theory in HSE06+D3, for the relaxed crystal, in its magnetic order and averaged over that order's domains. The force constants come from a coarser k-mesh than usual, on which soft polar vibrations come out too soft."], "by_quantity": ["birefringence: HSE06+D3, of the electrons alone, at long wavelengths; in size", "refractive index: HSE06+D3, of the electrons alone, at long wavelengths"], "in_general": "Perturbation theory gives the electronic permittivity and, except in most magnets, the Born charges. Where it can't take the ground state's functional, another stands in. Harmonic vibrations give the ions' part. Against measurements, r²SCAN's electronic permittivity was typically 5% off (HSE06's 2%), at worst 31% high or 66% low, and the top frequency 3%. Across 120 crystals, r²SCAN's static permittivity was typically 4% off below 20, and 21% above. Our DFT code gives the electrons' response and force constants. A repeat uses VASP. Our own scripts take slopes where runs give only forces or Berry phases, impose symmetry and sum rules, find the modes, and apply Gonze and Lee's formulas."}, "notes": ["Our DFT code calculated the response to a field and the vibrations at Γ by perturbation theory in HSE06+D3, for the relaxed crystal, in its magnetic order and averaged over that order's domains. The force constants come from a coarser k-mesh than usual, on which soft polar vibrations come out too soft."], "caution": "Some of these results are doubtful; see the notes after them.", "values": {"electronic_permittivity": 3.62, "static_permittivity": 7.2, "refractive_index": 1.903, "birefringence": 0.058, "lowest_optical_vibration_at_Γ_in_cm⁻¹": 133, "highest_vibration_at_Γ_without_the_longitudinal_shift_in_cm⁻¹": 1311, "highest_vibration_at_Γ_with_the_longitudinal_shift_in_cm⁻¹": 1437}, "structure": {"cell": {"a": 4.444, "b": 5.368, "c": 8.25}, "sites": [["Ni", "2a", 0, 0, 0], ["Ni", "4f", 0, 0.5, 0.1837], ["B", "4g", 0.4577, 0.2549, 0], ["O", "4g", 0.2464, 0.6756, 0], ["O", "8h", 0.201, 0.7018, 0.3595]], "relaxed_in": "HSE06+D3", "starting_structure": "a measured one from the Crystallography Open Database"}, "notes_on_the_results": {"notes": ["Electronic permittivity ε∞, with the ions held: 3.75 along a, 3.59 along b and 3.53 along c, with a mean of 3.62. Well below the gap and above the vibrations, the mean gives a refractive index of 1.903, and the birefringence is 0.058.", "Born charges in e, as means over directions: Ni1 +1.99 (principal values +1.40, +2.07 and +2.50), Ni2 +2.18, B +2.30 (principal values +1.31, +2.37 and +3.22), O1 −1.90 (principal values −2.66, −1.74 and −1.29), O2 −1.79 (principal values −2.17, −1.71 and −1.49).", "Static permittivity, with the ions free and the cell held: 7.62 along a, 7.54 along b and 6.52 along c, with a mean of 7.23. Of the 3.61 that the ions add to the mean, 0.73 comes from the vibration at 342 cm⁻¹ (kinetic energy 50% O and 40% Ni), 0.66 from that at 375 cm⁻¹ (49% Ni and 44% O) and 0.62 from that at 331 cm⁻¹ (47% O, 38% Ni and 15% B). The lowest vibration that adds 0.1 or more is at 258 cm⁻¹ (89% Ni), and adds 0.17. The polar vibrations' mean frequency, weighted by what each adds and taken over inverse squares, is 387 cm⁻¹. That leaves out those under 246 cm⁻¹, which together add only 0.10.", "Optical vibrations at Γ, without the longitudinal shift, run from 133 to 1311 cm⁻¹, and number 63. The lowest one's kinetic energy is 58% Ni and 35% O, and the highest one's 74% B and 26% O. With the field that a long polar wave brings, the highest frequency in any direction is 1437 cm⁻¹."], "on_the_method": {"caveats": ["D3's coefficients change steeply with this crystal's size, which may have given it a false cell, energy, modulus or magnetic order."]}}, "run_times": {"this_calculation": ["Our DFT code, HSE06+D3 DFPT Γ-point phonons with their ground state (44 atoms, 12 k-points, spin-polarised): 4.7 h on 32 vCPUs (Intel Xeon).", "Our DFT code, HSE06 single point (44 atoms, 12 k-points, spin-polarised): 5.7 min on 16 vCPUs (AMD EPYC).", "Our DFT code, HSE06 DFPT permittivity and Born charges with their ground state (44 atoms, 12 k-points, spin-polarised): 21 min on 32 vCPUs (AMD EPYC).", "Together these used 162 vCPU-hours."]}}